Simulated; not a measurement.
{"formula": "Cu2TiIn", "space_group": "P6_3/mmc", "property": "Bader charges", "method": {"name": "r²SCAN, with Bader's analysis of the density", "program": "our DFT code", "known_error": "In our tests on over 100 crystals, our DFT code's and VASP's mean charges of an element differed by 0.01 e in the median, and by about 0.3 e at most, in perchlorates, where our DFT code's match a calculation with all the electrons."}, "notes": ["A Bader charge is not an oxidation state: in a salt it's usually smaller, and in an alloy it also counts how the atoms share the space.", "Our own script averages the atoms' charges, and gives any maximum of the density on a bond between two like atoms of a non-metal or metalloid to those atoms.", "Electrons between the atoms, as in an electride, count as an atom's unless the density has a maximum there."], "caution": "The crystal's structure or ground state is in some doubt; see the notes after the results.", "structure": {"cell": {"a": 4.304, "c": 7.687}, "sites": [["Cu", "4f", "1/3", "2/3", 0.5948], ["Ti", "2c", "1/3", "2/3", 0.25], ["In", "2a", 0, 0, 0]], "relaxed_in": "r²SCAN", "starting_structure": "a calculated one from the Alexandria database"}, "values": {"mean_charges_e": {"Cu": -0.68, "Ti": 1.36, "In": 0.0}, "mean_basin_volumes_Å3": {"Cu": 15.4, "Ti": 11.5, "In": 19.4}}, "ground_state": {"method": "r²SCAN", "program": "our DFT code", "energy_above_hull_meV_per_atom": 48, "magnetic_order": "none"}, "notes_on_the_results": {"notes": ["The remaining notes are on the crystal's structure and ground state.", "Another structure of this formula, a measured one (COD 1524872) in space group Fm-3m, lies 45 meV per atom below the crystal."]}, "run_times": {"this_property": ["Our DFT code, r²SCAN single point with Bader charges (8 atoms, 1,008 k-points): 32 s on 4 vCPUs (Intel Xeon)."]}}